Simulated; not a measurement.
{"subject": "A step of wet etching: the Si–H bond of Si(OH)₃–H, attacked in water by H₂O₂ with NH₃, as an oxidant, with 3 further water molecules", "context": "The molecule can be a dissolved product of etching. The etchant is met in the SC-1 clean. Clusters and etchants are crossed systematically, so this needn't be a workable etch, and one step's rate isn't a film's etch rate.", "cluster_smiles": "O[Si:1](O)(O)[H:2]", "etchant_smiles": "[OH:3][OH:4].N", "numbered_atoms": "1 is the centre, 2 leaves it, and 3 or an atom like it attacks, and parts from 4. Protons on N, O, S and halogens are free to move, so the names are of the starting forms.", "total_charge": 0, "method": {"search": "A learned potential (OrbMol-v2), with a correction for the solvent that we fitted to DFT, searched at random for the complexes, intermediates and saddles, with protons passing directly or by way of the other molecules. It kept only paths on which the named etchant breaks the named bond, though a water may bind the centre too, and which leave the cluster's other bonds whole. So an attack by another of the molecules, on another bond or on a capping group may be faster. Most of that search ran on a quicker network that we taught to copy the potential, which then refined the lowest. All structures are closed shells, so no path by way of radicals, or of the solid's own electrons and holes, was searched.", "structures_and_vibrations": "B3LYP-D4 in PySCF, in a C-PCM continuum of water with SMD's radii (but at least 2 Å for metals), then converged the lowest candidates, followed each saddle downhill to both its ends by relaxations in short steps, and gave the vibrations, by differences of its forces. Its basis is def2-SVP on H to F, and def2-TZVP on heavier atoms without the main groups' f functions, with diffuse functions on N, chalcogens and halogens. Every structure, vibration and energy here is from DFT or beyond. ", "energies": "Final energies are single points by PySCF, in the def2-TZVPD basis with density fitting, in SMD's continuum of water at 25 °C, with SMD18's radii for Br and I and at least 2 Å for each metal. Elements past Kr have def2's scalar-relativistic core potentials, and there is no other relativity, no spin–orbit coupling and no counterpoise correction. The second continuum is C-PCM, with 1.2 times the van der Waals radii (1.32 Å for H, and at least 2.4 Å for metals) and no surface tensions. The values in a vacuum are on the same structures. There most ions with two or more negative charges don't bind their last electrons, which only the basis holds in. CCSD(T) is a composite estimate of its basis limit in a vacuum, with ωB97M-V's solvation energy added: Hartree–Fock in quadruple zeta, MP2's correlation extrapolated from triple and quadruple zeta (both by PySCF), and Psi4's DLPNO-CCSD(T) less its local MP2 in triple zeta, with its normal cut-offs, but for a tight one on pairs and looser ones on triples. The bases are jun-cc-pV(n+d)Z for H, B to F and Al to Cl, cc-pwCVnZ for the d block, and aug-cc-pwCVnZ less its highest diffuse shell for the heavier p block, with core potentials from Cu on. The d block's outer cores and the heavier p block's d shells are correlated, and other cores are frozen. On 14 small reactions of ours, the local approximation was 0.014 eV (0.6% of their mean size) from canonical CCSD(T) on average, and at most 0.04 eV (3%), and bound every complex a little too weakly.", "charges_and_bond_orders": "Charges, Wiberg's bond orders (both in intrinsic atomic orbitals) and frontier levels are ωB97M-V's in SMD. Atoms are numbered by their lines in that point's own structure, and angles are in degrees.", "free_energies": "A free energy adds to each method's energy the zero-point and thermal terms of a rigid rotor and harmonic oscillator, with Grimme's free-rotor entropy for soft modes, at 1 mol/L. Each state is the lowest arrangement that was found for it, with no symmetry number or entropy of conformers, so values are for one bond. Changes of conformer and of hydrogen bonds, the moves of protons away from an intermediate's centre or within the reactants' and products' complexes, and a metal's uptake of water are all taken to be fast.", "barriers_and_rates": "The barrier is the largest rise in free energy along the path, from the separate reactants, their complex, or any intermediate that is reached before that rise's top. B3LYP-D4, with estimated thermal terms, judges which minima off the path are so reached. But where such a minimum seemed deep enough to raise the barrier, and its way in lay within about 30 kJ/mol of that top, ωB97M-V at 25 °C settles it for all methods. Every method's barrier is along the path that is lowest by ωB97M-V, which needn't be its own lowest. Rates are Eyring's, with no tunnelling or recrossing. The continuum is that of pure water at 25 °C at every temperature, which is a rough stand-in for a hot or concentrated bath, and its own entropy is counted in the energy. Bringing molecules together costs a gas's entropy here, so a barrier from the separate reactants probably grows too fast with temperature, by roughly 15 kJ/mol in 100 K, and these rates give no reliable activation energy."}, "known_errors": "These calculations missed their check against measurements, in every method. On 31 measured rates of molecules in water, ωB97M-V's barriers are 13 kJ/mol (17%) off on average, which is over a hundredfold in rate. It orders 49 of 53 clearly different pairs of molecules' rates rightly, but its differences are about as far off as the measured ones are large. Against 19 etch rates of Si, Ge and their compounds, each taken as one site's barrier, it's 27 kJ/mol (30%) off, and orders only 16 of 21 clear pairs rightly, so it doesn't predict selectivities. Its 22 activation energies are 30 kJ/mol (51%) too low on average. No molecule tested an oxidation, fluoride's attack on Si, or any bond of Si or Ge but Si–O, and nothing tested HfO₂, ZrO₂, a low-k film or any III–V compound but AlN. For Si–Si and Si–H bonds, ωB97M-V's barriers are 4 kJ/mol (5%) off on average against five etch rates of silicon, in baths with no oxidant. In our oxidations by peroxides, ωB97M-V is on average 14 kJ/mol (about 12% of the barrier) above CCSD(T) at 100 highest saddles whose O–O is over 1.7 Å, by up to 49, but on average level with it at 292 shorter ones. So a barrier with a long O–O is probably too high, and its choice between two mechanisms with unlike O–O lengths is unreliable. The products' complex is the lowest oxidised form that was found, which may lie further steps beyond the last saddle. In our own tests, three new searches in place of the one, with an earlier and less thorough way of following them up, moved 102 barriers by 4 kJ/mol (6%) on average, 13 of them by over 10, and by at most 26. Converging and vibrating the structures again in a triple-zeta basis on every atom moved 21 smaller cases' barriers by 1.2 kJ/mol (1.4%) on average, and by at most 4. The forces leave out the grid's response. Adding it, on a finer grid, moved 34 structures' free energies by 0.3 kJ/mol on average (0.4% of a typical barrier), and by at most 3.", "separate_reactants": {"about": "The zero of every level is the cluster alone at 1 mol/L, and the etchant together with its waters at 1 mol/L, each in the continuum. That leaves out the coming together of NH₃ and H₂O₂ from a dilute bath, whose free energy is +3 kJ/mol by ωB97M-V at 1 mol/L, from three waters round each.", "cluster": {"centre": "Si2", "centre's_charge": 1.71, "centre's_neighbours": [{"atoms": "Si2–H6", "group": "H, which leaves", "length_ang": 1.467, "bond_order": 0.85, "charge": -0.22}, {"atoms": "Si2–O1", "group": "OH", "length_ang": 1.639, "bond_order": 0.76, "charge": -0.92, "hydrogen_bonds_accepted": 0, "angle_from_the_leaving_atom": 106}, {"atoms": "Si2–O3", "group": "OH", "length_ang": 1.643, "bond_order": 0.76, "charge": -0.92, "hydrogen_bonds_accepted": 0, "angle_from_the_leaving_atom": 105}, {"atoms": "Si2–O4", "group": "OH", "length_ang": 1.646, "bond_order": 0.74, "charge": -0.92, "hydrogen_bonds_accepted": 0, "angle_from_the_leaving_atom": 114}], "highest_filled_eV": -11.606, "lowest_empty_eV": 0.813}, "etchant_with_its_waters": {"molecules": "H₂O₂ + NH₃ + 3 H₂O", "highest_filled_eV": -10.094}}, "mechanism": "oxidation in several steps", "lowest_path_found": [{"point": "the reactants' complex", "molecules": "SiH₃O₃⁻ + H₂O₂ + NH₄⁺ + 3 H₂O", "free_energy_at_25_C_kJ_per_mol": {"ωB97M-V": 14.5, "PBE0-D3(BJ)": 6.0, "r²SCAN-D4": 0.5, "LC-ωPBE-D3(BJ)": 13.0, "CCSD(T)": 16.5, "ωB97M-V in C-PCM": 15.6}, "energy_without_thermal_terms_by_ωB97M-V_kJ_per_mol": -51.6, "centre": "Si2", "centre's_charge": 1.64, "centre's_neighbours": [{"atoms": "Si2–H5", "group": "H, which leaves", "length_ang": 1.482, "bond_order": 0.82, "charge": -0.25}, {"atoms": "Si2–O1", "group": "OH", "length_ang": 1.65, "bond_order": 0.75, "charge": -0.95, "hydrogen_bonds_accepted": 0, "angle_from_the_leaving_atom": 103}, {"atoms": "Si2–O3", "group": "OH", "length_ang": 1.663, "bond_order": 0.71, "charge": -0.95, "hydrogen_bonds_accepted": 0, "angle_from_the_leaving_atom": 108}, {"atoms": "Si2–O4", "group": "O", "length_ang": 1.61, "bond_order": 0.87, "charge": -1.03, "hydrogen_bonds_accepted": 3, "angle_from_the_leaving_atom": 113}], "imaginary_modes_counted_as_real_per_cm": ["63i"]}, {"point": "saddle 1", "what": "Between the two ends of its descents, Si2–O6 forms.", "unstable_mode_per_cm": "62i", "that_mode_mostly_changes": ["Si2–O6"], "free_energy_at_25_C_kJ_per_mol": {"ωB97M-V": 50.0, "PBE0-D3(BJ)": 51.5, "r²SCAN-D4": 39.8, "LC-ωPBE-D3(BJ)": 56.0, "CCSD(T)": 53.5, "ωB97M-V in C-PCM": 51.5}, "energy_without_thermal_terms_by_ωB97M-V_kJ_per_mol": -16.4, "centre": "Si2", "centre's_charge": 1.67, "centre's_neighbours": [{"atoms": "Si2–H5", "group": "H, which leaves", "length_ang": 1.473, "bond_order": 0.81, "charge": -0.25}, {"atoms": "Si2–O1", "group": "OH", "length_ang": 1.649, "bond_order": 0.74, "charge": -0.94, "hydrogen_bonds_accepted": 0, "angle_from_the_leaving_atom": 114}, {"atoms": "Si2–O3", "group": "OH", "length_ang": 1.676, "bond_order": 0.68, "charge": -0.94, "hydrogen_bonds_accepted": 0, "angle_from_the_leaving_atom": 104}, {"atoms": "Si2–O4", "group": "OH", "length_ang": 1.65, "bond_order": 0.74, "charge": -0.94, "hydrogen_bonds_accepted": 0, "angle_from_the_leaving_atom": 119}, {"atoms": "Si2–O6", "group": "O(O)", "length_ang": 2.497, "bond_order": 0.16, "charge": -0.54, "hydrogen_bonds_accepted": 2, "angle_from_the_leaving_atom": 72}]}, {"point": "intermediate 1", "what": "an adduct", "molecules": "SiH₅O₅⁻ + NH₄⁺ + 3 H₂O", "free_energy_at_25_C_kJ_per_mol": {"ωB97M-V": 31.3, "PBE0-D3(BJ)": 33.3, "r²SCAN-D4": 23.4, "LC-ωPBE-D3(BJ)": 34.6, "CCSD(T)": 35.0, "ωB97M-V in C-PCM": 33.2}, "energy_without_thermal_terms_by_ωB97M-V_kJ_per_mol": -41.9, "centre": "Si2", "centre's_charge": 1.61, "centre's_neighbours": [{"atoms": "Si2–H5", "group": "H, which leaves", "length_ang": 1.49, "bond_order": 0.78, "charge": -0.26}, {"atoms": "Si2–O1", "group": "OH", "length_ang": 1.696, "bond_order": 0.66, "charge": -0.88, "hydrogen_bonds_accepted": 1, "angle_from_the_leaving_atom": 118}, {"atoms": "Si2–O3", "group": "OH", "length_ang": 1.758, "bond_order": 0.57, "charge": -0.91, "hydrogen_bonds_accepted": 1, "angle_from_the_leaving_atom": 89}, {"atoms": "Si2–O4", "group": "OH", "length_ang": 1.685, "bond_order": 0.69, "charge": -0.94, "hydrogen_bonds_accepted": 0, "angle_from_the_leaving_atom": 127}, {"atoms": "Si2–O7", "group": "O(O)", "length_ang": 1.841, "bond_order": 0.49, "charge": -0.55, "hydrogen_bonds_accepted": 1, "angle_from_the_leaving_atom": 81}]}, {"point": "saddle 2", "what": "Between the two ends of its descents, H5–O7 forms, Si2–H5 breaks, O6–O7 breaks and H14 moves from O4 to O6.", "unstable_mode_per_cm": "642i", "that_mode_mostly_changes": ["H5–O7", "O6–O7"], "free_energy_at_25_C_kJ_per_mol": {"ωB97M-V": 85.9, "PBE0-D3(BJ)": 68.0, "r²SCAN-D4": 32.0, "LC-ωPBE-D3(BJ)": 107.1, "CCSD(T)": 76.7, "ωB97M-V in C-PCM": 86.6}, "energy_without_thermal_terms_by_ωB97M-V_kJ_per_mol": 19.2, "centre": "Si2", "centre's_charge": 1.72, "centre's_neighbours": [{"atoms": "Si2–H5", "group": "H, which leaves", "length_ang": 1.608, "bond_order": 0.5, "charge": -0.2}, {"atoms": "Si2–O1", "group": "OH", "length_ang": 1.678, "bond_order": 0.69, "charge": -0.93, "hydrogen_bonds_accepted": 0, "angle_from_the_leaving_atom": 95}, {"atoms": "Si2–O3", "group": "OH", "length_ang": 1.671, "bond_order": 0.68, "charge": -0.91, "hydrogen_bonds_accepted": 1, "angle_from_the_leaving_atom": 92}, {"atoms": "Si2–O4", "group": "OH", "length_ang": 1.708, "bond_order": 0.62, "charge": -0.9, "hydrogen_bonds_accepted": 1, "angle_from_the_leaving_atom": 160}, {"atoms": "Si2–O7", "group": "O(O)", "length_ang": 1.699, "bond_order": 0.66, "charge": -0.59, "hydrogen_bonds_accepted": 0, "angle_from_the_leaving_atom": 62}], "other_changing_bonds": [{"atoms": "H5–O7", "length_ang": 1.714, "bond_order": 0.22}, {"atoms": "O6–O7", "length_ang": 1.716, "bond_order": 0.69}]}, {"point": "the products' complex", "molecules": "SiH₃O₄⁻ + NH₄⁺ + 4 H₂O", "free_energy_at_25_C_kJ_per_mol": {"ωB97M-V": -423.1, "PBE0-D3(BJ)": -423.5, "r²SCAN-D4": -429.0, "LC-ωPBE-D3(BJ)": -422.7, "CCSD(T)": -431.2, "ωB97M-V in C-PCM": -416.5}, "energy_without_thermal_terms_by_ωB97M-V_kJ_per_mol": -498.5, "centre": "Si2", "centre's_charge": 1.88, "centre's_neighbours": [{"atoms": "Si2–H5", "group": "H(O), which leaves", "length_ang": 2.743, "bond_order": 0, "charge": 0.38}, {"atoms": "Si2–O1", "group": "OH", "length_ang": 1.661, "bond_order": 0.71, "charge": -0.96, "hydrogen_bonds_accepted": 0}, {"atoms": "Si2–O3", "group": "OH", "length_ang": 1.656, "bond_order": 0.7, "charge": -0.93, "hydrogen_bonds_accepted": 0}, {"atoms": "Si2–O4", "group": "O", "length_ang": 1.59, "bond_order": 0.94, "charge": -1.1, "hydrogen_bonds_accepted": 1}, {"atoms": "Si2–O6", "group": "OH", "length_ang": 1.66, "bond_order": 0.7, "charge": -0.96, "hydrogen_bonds_accepted": 0}]}], "barrier": {"at_25_C_kJ_per_mol": {"ωB97M-V": 85.9, "PBE0-D3(BJ)": 68.0, "r²SCAN-D4": 39.8, "LC-ωPBE-D3(BJ)": 107.1, "CCSD(T)": 76.7, "ωB97M-V in C-PCM": 86.6}, "range_over_the_methods_kJ_per_mol": 67.3, "that_range_as_percent_of_ωB97M-V's_barrier": 78, "by_ωB97M-V_it_runs": "from the separate reactants to saddle 2", "its_parts_by_ωB97M-V_kJ_per_mol": {"energy_in_a_vacuum": 23.9, "the_continuum": -4.7, "zero_point_energy": 10.4, "thermal_enthalpy": -3.1, "minus_T_times_entropy": 59.4}, "the_same_rise_by_the_structures'_B3LYP-D4_kJ_per_mol": 66.5}, "rates": [{"celsius": 25, "barrier_by_ωB97M-V_kJ_per_mol": 85.9, "log10_of_the_rate_per_second_with_1_mol_per_L_of_etchant_with_its_parts_together": {"ωB97M-V": -2.3, "PBE0-D3(BJ)": 0.9, "r²SCAN-D4": 5.8, "LC-ωPBE-D3(BJ)": -6.0, "CCSD(T)": -0.6, "ωB97M-V in C-PCM": -2.4}}, {"celsius": 80, "barrier_by_ωB97M-V_kJ_per_mol": 96.9, "log10_of_the_rate_per_second_with_1_mol_per_L_of_etchant_with_its_parts_together": {"ωB97M-V": -1.5, "PBE0-D3(BJ)": 1.2, "r²SCAN-D4": 5.4, "LC-ωPBE-D3(BJ)": -4.6, "CCSD(T)": -0.1, "ωB97M-V in C-PCM": -1.6}}], "net_reaction": {"about": "That bond's reaction with the neutral reagent, between separate molecules in the continuum with no explicit water, each at 1 mol/L but for water, which is pure. The path's own products may differ from these, as by taking up water. Against eight measured equilibria, ωB97M-V's net reactions are 28 kJ/mol (109%) too favourable for the four in which HF replaces a borate's OH, and 6 (47%) off on average for the rest.", "smiles": "OO + O[SiH](O)O >> O + O[Si](O)(O)O", "free_energy_at_25_C_kJ_per_mol": {"ωB97M-V": -445.9, "PBE0-D3(BJ)": -440.1, "r²SCAN-D4": -444.7, "LC-ωPBE-D3(BJ)": -446.7, "CCSD(T)": -458.0, "ωB97M-V in C-PCM": -443.3}, "energy_without_thermal_terms_by_ωB97M-V_kJ_per_mol": -464.2}, "starts_in_the_search": 8632, "series": ["Si–H, with OH or SiH₃ on the centre, in which what changes is the number of SiH₃ groups on the centre", "Si–H, with OH or GeH₃ on the centre, in which what changes is the number of GeH₃ groups on the centre", "Si–H, with H or OH on the centre, in which what changes is the number of OH groups on the centre", "Si–H, with OH or F on the centre, in which what changes is the number of F groups on the centre", "Si(OH)₃–H with each etchant"], "structures_ang": {"the separate cluster": ["O 0.189 -1.413 -0.868", "Si 0.120 0.157 -0.403", "O 1.232 0.567 0.734", "O -1.411 0.406 0.147", "H -0.138 -2.109 -0.278", "H 0.459 0.957 -1.584", "H 1.162 0.207 1.633", "H -1.613 1.229 0.619"], "the reactants' complex": ["O 0.021 2.724 0.338", "Si -1.091 1.638 -0.218", "O -0.997 1.586 -1.877", "O -0.913 0.150 0.372", "H -2.388 2.254 0.150", "O -0.891 -1.129 -2.530", "O -1.504 -1.720 -1.362", "N -1.716 -0.725 2.708", "O 1.628 -1.865 -2.018", "O 2.610 1.810 0.311", "O 1.576 -0.724 0.454", "H 0.975 2.460 0.298", "H -0.960 0.675 -2.249", "H -1.314 -1.025 -0.647", "H -1.353 -0.135 3.464", "H 0.068 -1.403 -2.432", "H -1.369 -1.681 2.840", "H -1.393 -0.338 1.739", "H -2.740 -0.736 2.762", "H 1.702 -1.482 -1.107", "H 2.297 -1.404 -2.546", "H 3.048 1.910 -0.547", "H 2.370 0.853 0.369", "H 0.614 -0.424 0.483", "H 1.718 -1.267 1.244"], "saddle 1": ["O 2.549 0.852 -0.779", "Si 2.511 0.372 0.798", "O 4.124 0.424 1.252", "O 1.926 1.500 1.851", "H 2.138 -1.040 0.996", "O 0.049 0.175 0.431", "O -0.539 1.499 0.634", "N -1.731 -1.266 1.730", "O -1.022 -0.565 -1.827", "O -3.310 -1.580 -0.661", "O 0.252 1.891 -2.016", "H 1.719 1.155 -1.209", "H 4.688 -0.284 0.909", "H 0.995 1.737 1.655", "H -0.939 -0.678 1.262", "H -0.383 1.923 -0.239", "H -2.179 -0.738 2.485", "H -2.430 -1.489 0.992", "H -1.350 -2.135 2.116", "H -0.484 -1.268 -2.222", "H -0.571 -0.343 -0.941", "H -2.530 -1.264 -1.182", "H -3.476 -2.481 -0.976", "H 0.260 2.499 -2.770", "H -0.268 1.103 -2.290"], "intermediate 1": ["O 1.386 0.311 -2.212", "Si 0.762 -0.084 -0.685", "O 2.300 -0.498 0.057", "O 0.550 1.242 0.334", "H 0.307 -1.484 -0.451", "O -1.455 1.405 -1.558", "O -0.963 0.051 -1.317", "N -0.836 -0.401 2.903", "O -2.540 -0.806 0.702", "O 1.700 -1.543 2.479", "O -0.148 1.681 -3.949", "H 2.353 0.308 -2.264", "H 2.897 0.249 0.216", "H -0.228 1.765 0.079", "H -1.125 1.587 -2.475", "H 0.088 -0.873 2.737", "H -0.680 0.606 3.018", "H -1.487 -0.558 2.093", "H -1.259 -0.770 3.761", "H -2.013 -0.488 -0.081", "H -3.318 -0.229 0.736", "H 1.979 -1.203 1.586", "H 1.691 -2.508 2.391", "H -0.478 1.098 -4.650", "H 0.517 1.142 -3.451"], "saddle 2": ["O 1.857 0.478 -2.789", "Si 0.841 -0.128 -1.598", "O 1.646 -0.621 -0.219", "O 0.270 1.387 -1.054", "H 0.832 -1.625 -2.186", "O -2.049 0.157 -1.693", "O -0.665 -0.818 -1.975", "N -1.988 -0.431 1.018", "O 2.331 1.087 1.829", "O 0.119 -2.336 1.298", "O -0.282 1.855 1.545", "H 2.309 -0.199 -3.312", "H 1.903 0.043 0.468", "H -0.606 1.579 -1.429", "H -2.633 -0.287 -2.329", "H -2.159 -0.276 -0.007", "H -1.548 0.426 1.403", "H -2.869 -0.624 1.503", "H -1.323 -1.225 1.147", "H 1.417 1.438 1.943", "H 2.504 0.559 2.623", "H 0.013 -3.177 0.827", "H 0.733 -1.803 0.735", "H -0.578 2.768 1.678", "H -0.076 1.774 0.575"], "the products' complex": ["O 0.769 -1.999 1.660", "Si -0.162 -2.104 0.288", "O -0.457 -3.719 0.075", "O 0.551 -1.488 -0.992", "H -0.343 -0.720 -2.073", "O -1.640 -1.419 0.609", "O -1.319 1.307 1.064", "N 1.917 0.748 -0.519", "O -0.487 2.147 -1.379", "O -0.839 -0.142 -2.743", "O 1.059 0.697 2.270", "H 0.930 -1.084 1.986", "H -0.892 -4.187 0.803", "H -2.045 1.836 1.428", "H 2.859 0.801 -0.914", "H -1.623 -0.448 0.774", "H 1.321 1.497 -0.908", "H 1.442 -0.195 -0.741", "H 1.951 0.859 0.506", "H -1.090 1.715 0.189", "H -0.832 2.931 -1.833", "H -0.703 1.367 -1.962", "H -1.750 -0.472 -2.742", "H 0.173 1.035 1.992", "H 1.213 1.038 3.163"]}, "run_times": ["search by a learned potential (OrbMol-v2) plus a model of solvation (25 atoms): 796 s on 32 vCPUs (AMD EPYC).", "convergence of saddles, with the descents to their ends, by B3LYP-D4 in C-PCM water, in PySCF, 2 runs (25 atoms): 637 to 647 s each on 8 vCPUs (AMD EPYC).", "relaxation of the lowest candidates by B3LYP-D4 in C-PCM water, in PySCF, 3 runs (25 atoms): 283 to 374 s each on 8 vCPUs (AMD EPYC).", "vibrations by B3LYP-D4 in C-PCM water, in PySCF, 6 runs (17 to 25 atoms): 131 to 756 s each on 16 vCPUs (AMD EPYC, Intel Xeon).", "search by a learned potential (OrbMol-v2) plus a model of solvation, 4 runs (3 to 9 atoms): 10 to 208 s each on 4 vCPUs (AMD EPYC).", "relaxation of the lowest candidates by B3LYP-D4 in C-PCM water, in PySCF, 5 runs (3 to 17 atoms): 17 to 174 s each on 4 vCPUs (AMD EPYC).", "vibrations by B3LYP-D4 in C-PCM water, in PySCF, 4 runs (3 to 9 atoms): 7 to 63 s each on 4 vCPUs (AMD EPYC).", "search by a learned potential (OrbMol-v2) plus a model of solvation (17 atoms): 508 s on 16 vCPUs (AMD EPYC).", "def2-TZVPD single points in PySCF, in four functionals in SMD water, and in ωB97M-V also in C-PCM and a vacuum, 10 runs (3 to 25 atoms): 18 to 873 s each on 4 vCPUs (AMD EPYC, Intel Xeon)."]}